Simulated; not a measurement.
{"formula": "ZrTiAu2Ge4", "space_group": "P4mm", "property": "relaxed structure and formation energy", "method": {"name": "r²SCAN", "program": "dft", "known_error": "On alloys and other crystals with few anions or none in our tests, it missed measured formation enthalpies by 0.05 eV per atom and volumes by 1.5% on average. Its competing phases and elements may have used any of our builds. Put on one zero, their energies agreed within 0.13 meV per atom in nine of ten, but about one magnetic run in fifty ended in another state."}, "notes": ["A learned potential took the relaxation's first steps, and DFT finished it. No distortion of lower symmetry was looked for, except any that an order of spins or orbitals brings, so the crystal may be unstable against one.", "The values with spin–orbit coupling rest on a further run, with no atom moved. All the others leave it out.", "The hull is built from a list of measured and predicted phases of these elements, in the same method. Most of those were relaxed by a learned potential and then loosely by DFT, which in a few left the potential's cell as it was.", "In our tests the cohesive energies of 22 transition metals missed by 0.4 eV per atom on average, and a compound carries its elements' errors in proportion.", "The states at the Fermi level are averaged over about 0.1 eV.", "A label such as Ge1 counts that element's sites, in the structure's order.", "Our list of phases has no other structure of this formula, so none was compared."], "structure": {"cell": {"a": 3.871, "c": 9.306}, "sites": [["Zr", "1a", 0, 0, 0], ["Ti", "1b", 0.5, 0.5, 0.4509], ["Au", "2c", 0.5, 0, 0.7174], ["Ge", "1a", 0, 0, 0.509], ["Ge", "1b", 0.5, 0.5, 0.9299], ["Ge", "2c", 0.5, 0, 0.2348]], "relaxed_in": "r²SCAN", "before_relaxation": {"source": "a calculated one from the Open Quantum Materials Database", "space_group": "P4mm", "cell": {"a": 3.906, "c": 9.285}, "sites": [["Zr", "1a", 0, 0, 0], ["Ti", "1b", 0.5, 0.5, 0.4512], ["Au", "2c", 0.5, 0, 0.7172], ["Ge", "1a", 0, 0, 0.5048], ["Ge", "1b", 0.5, 0.5, 0.9339], ["Ge", "2c", 0.5, 0, 0.2355]]}}, "values": {"formation_energy_eV_per_atom": -0.324, "energy_above_hull_meV_per_atom": 113, "cohesive_energy_eV_per_atom": 4.42, "band_gap_eV": 0.0, "states_at_fermi_level_per_eV_per_atom": 0.4, "unenhanced_sommerfeld_coefficient_mJ_per_K2_per_mol_of_atoms": 0.95, "density_g_per_cm3": 9.81, "volume_Å3_per_atom": 17.43, "magnetic_order": "none", "formation_energy_with_spin_orbit_eV_per_atom": -0.332, "band_gap_with_spin_orbit_eV": 0.0, "states_at_fermi_level_with_spin_orbit_per_eV_per_atom": 0.41, "dimensions_of_bonding": 3, "is_polar": true, "nearest_neighbours_Å": {"Au–Au": 2.74, "Au–Ge": 2.74, "Ge–Ge": 2.74, "Ti–Ge": 2.79, "Zr–Ge": 2.81}, "neighbours": {"Zr": "8 Ge (4 at 2.81 and 4 at 2.92 Å) and 4 Au at 3.27 Å [distorted cuboctahedron]", "Ti": "8 Ge at 2.79 Å and 4 Au at 3.15 Å [cuboctahedron]", "Au": "4 Au at 2.74 Å, 4 Ge (2 at 2.74 and 2 at 2.77 Å), 2 Ti at 3.15 Å and 2 Zr at 3.27 Å [cuboctahedron]", "Ge1": "4 Au at 2.74 Å and 4 Ti at 2.79 Å", "Ge2": "4 Au at 2.77 Å and 4 Zr at 2.81 Å", "Ge3": "4 Ge at 2.74 Å, 2 Ti at 2.79 Å and 2 Zr at 2.92 Å"}, "shortest_distances_of_other_pairs_Å": {"Zr–Zr": 3.87, "Ti–Ti": 3.87}, "lowest_mixture_of_other_formulas": [{"formula": "Ge", "share_of_atoms": 0.35}, {"formula": "ZrAu4", "space_group": "Pnma", "share_of_atoms": 0.312, "formation_energy_eV_per_atom": -0.464, "structure_is_from": "the Materials Project"}, {"formula": "Zr2Ti3Ge4", "space_group": "P2_1/c", "share_of_atoms": 0.281, "formation_energy_eV_per_atom": -0.891, "structure_is_from": "Alexandria"}, {"formula": "Ti5Ge4", "space_group": "Pnma", "share_of_atoms": 0.056, "formation_energy_eV_per_atom": -0.737, "structure_is_from": "the Materials Project"}], "energy_above_that_mixture_meV_per_atom": 113}, "notes_on_the_results": {"notes": ["The formation energy is relative to ω-Zr (lower in r²SCAN than its usual form), ω-Ti (lower in r²SCAN than its usual form), fcc Au and diamond Ge.", "No lower state came from starting with parallel or opposed spins."]}, "run_times": {"relaxation_and_ground_state": ["The learned potential PET-MAD, first guess at the structure, which DFT may not use (8 atoms): 10 s on 4 vCPUs (AMD EPYC).", "r²SCAN single point, 8 runs: from 12 s (8 atoms, 256 k-points, light settings) to 41 s (8 atoms, 256 k-points, spin-polarised, light settings) on 4 vCPUs, summing to 2.9 min.", "r²SCAN single point (16 atoms, 128 k-points, spin-polarised, light settings): 21 s on 16 vCPUs (Intel Xeon).", "r²SCAN relaxation (8 atoms, 256 k-points, 5 steps): 22 s on 4 vCPUs (Intel Xeon).", "r²SCAN relaxation (8 atoms, 648 k-points, 4 steps): 8 s on 16 vCPUs (AMD EPYC).", "r²SCAN single point with band energies (8 atoms, 294 k-points, bands at 160 k-points): 76 s on 4 vCPUs (Intel Xeon).", "r²SCAN single point with density of states (8 atoms, 128 k-points, 1,024-point k-mesh for the density of states): 21 s on 4 vCPUs (Intel Xeon).", "r²SCAN+SOC single point with density of states (8 atoms, 128 k-points, 1,024-point k-mesh for the density of states): 14 s on 16 vCPUs (AMD EPYC).", "Together these used 32 vCPU-minutes."]}}